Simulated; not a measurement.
{"formula": "PbSb2O6", "space_group": "P-31m", "property": "band gap under pressure", "method": {"name": "r²SCAN, from cells of slightly less and more volume with the shape and atoms relaxed, at 0 K", "program": "dft", "known_error": "In our tests of r²SCAN on nine mostly stiff crystals without moments, the gap's dE/d ln V was on average 1.0 eV from the measured one and its dE/dP 7 meV per GPa, though a soft crystal's error per GPa can be many times that."}, "notes": ["The slopes leave out spin–orbit coupling, which can change them.", "The remaining notes are on the crystal's structure and ground state.", "The gap in r²SCAN is typically 20 to 30% too narrow, by our tests.", "With spin–orbit coupling a gap in r²SCAN is usually too narrow, so it needn't be nearer the real one than the gap without."], "structure": {"cell": {"a": 5.318, "c": 5.409}, "sites": [["Pb", "1a", 0, 0, 0], ["Sb", "2d", "1/3", "2/3", 0.5], ["O", "6k", 0.3792, 0, 0.2959]], "relaxed_in": "r²SCAN", "starting_structure": "a measured one from the Crystallography Open Database"}, "values": {"gap_slope_with_pressure_meV_per_GPa": -17.8, "gap_slope_with_log_volume_eV": 1.67, "least_direct_gap_slope_with_log_volume_eV": 1.41, "hydrostatic_bulk_modulus_GPa": 93.8}, "ground_state": {"method": "r²SCAN", "program": "dft", "energy_above_hull_meV_per_atom": 0, "band_gap_eV": 2.61, "band_gap_with_spin_orbit_eV": 2.5, "magnetic_order": "none"}, "notes_on_the_results": {"notes": ["With 2% less and more volume (steps of 0.02 in ln V), and the shape and atoms relaxed, the pressure changes by +1.96 and −1.79 GPa, which is a bulk modulus of 93.8 GPa. Each 1% of volume changes a by 0.14% and c by 0.71%.", "The r²SCAN gap changes by −35 meV when squeezed and by +31 meV when stretched, so dE/d ln V is 1.67 eV and dE/dP is −17.8 meV per GPa.", "The least direct gap changes by −29 meV when squeezed and by +27 meV when stretched, so its dE/d ln V is 1.41 eV and its dE/dP is −15.0 meV per GPa."]}, "run_times": {"this_property": ["r²SCAN relaxation in a fixed cell, 5 runs (9 atoms, 7×7×7 k-mesh): from 6 s to 10 s (both of those: 2 steps) on 16 vCPUs (AMD EPYC), summing to 41 s.", "r²SCAN single point with band energies, 3 runs (9 atoms, 81 k-points, bands at 41 k-points): 7 to 8 s each on 4 vCPUs (AMD EPYC), summing to 23 s.", "Together these used 12 vCPU-minutes."]}}